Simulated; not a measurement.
{"capacitor": "A film of wurtzite GaN (0001), 8 cation planes thick, at the polar bulk's lattice, between Ag(111) electrodes", "model": "It's a periodic stack at 0 K, which starts as one domain with abrupt, coherent interfaces, though the search may move their outermost anions. One slab of the electrode joins the film's top to the next image's bottom, which shorts the capacitor. The cell's area is 61.4 Å², each plane has 7 of the film's cations, and the electrodes are strained onto it. Unless a change is named, the film starts stoichiometric, in whole bilayers. Polarisation is counted from the flat, layered form's, so it points to the metal-polar face.", "method": "Plane-wave PAW DFT in VASP 6.6.1 at 520 eV, with 4 irreducible k-points, Gaussian smearing of 0.15 eV and no spin. For each face the learned potential PET-MAD proposed structures, from a basin-hopping search of the registry and the outermost atoms' places, at one orientation of the electrode. The whole stack's atoms and its third cell vector were then relaxed in r²SCAN+rVV10, with PET-MAD proposing the steps. Every other method is a single point on that structure. A barrier is the distance from the Fermi level to the film's band edge, extrapolated to its outermost cations along the straight line of the electrostatic potential at its middle's atoms, whose slope is the field. In a polar (001) fluorite that line is fitted with a tail from each face, which falls to 31% a plane, so its field is the one that the middle would have without the faces' distortions. r²SCAN+rVV10's edges are those of a crystal that repeats the film's middle, on a Γ-centred mesh and without spin–orbit coupling. Each other method's edges are those, moved by its difference from r²SCAN+rVV10 in the bulk. r²SCAN+rVV10, PBEsol, LDA and RPBE, whose gaps are too small, are each self-consistent in the whole stack. The values with HSE06's edges keep r²SCAN+rVV10's potential and Fermi level in the stack. The polarisation is the Berry phase of the crystal that repeats the middle, and the displacement field adds the electrons' response to the film's field, by PBEsol's optical permittivity. A layer's offset is null where it lacks a fifth or more of the bulk's anions. A contact is a pair within 1.2 times the sum of its covalent radii, and isn't a bond where anions lie between two metals.", "known_errors": "These ideal interfaces miss our marks against measured ones, which are rough, oxidised and full of defects. Our 52 barriers with HSE06's edges are a mean of 0.6 eV (28%) off, counting three that we couldn't calculate as wholly wrong, and their changes between electrodes 0.47 eV (94%), with 71% of signs right. In GaN the Fermi level always came out too near the valence band, by up to 1.2 eV. In our own tests, HSE06 in the whole stack differed from its edges alone by a mean of 0.15 eV, and by up to 0.7 (25%). An electrode twice as thick moved two stacks' barriers by up to 0.07 eV (3%), and Quantum ESPRESSO matched VASP's PBEsol barriers to a mean of 0.01 eV (under 1%). The barriers' changes on switching also miss our mark. Eight are a mean of 0.7 eV (130%) from measured ones, which is worse than guessing no change. SrRuO₃'s screening length on BaTiO₃ is 2.1 and 3.4 times two measured ones. An electrode twice as thick moved two stacks' changes by 0.05 eV (14 and 10%). Faces of nearly the same energy can have very different barriers, and the search can miss a lower one. Between HfO₂, Hf₀.₅Zr₀.₅O₂ and ZrO₂ on one electrode, beyond the usual shift between those films, 30% of the barriers differed by over 0.25 eV (14% of their mean), and the worst by 2.5 eV, which can reverse the change on switching. So such a difference may come from the face that was found, and not from the film or electrode.", "numerical_checks": "The relaxation took 8 DFT points, and left a largest force of 0.020 eV/Å. A single point with spin ended with no moment over 0.05 µB. A finer k-mesh moves PBEsol's barriers by up to 0.043 eV (2.3% of its gap), and the voltage across the film from -0.792 to -0.790 V (by 0%).", "the_film's_bulk": {"lattice": "stress-free", "atoms_in_its_cell": 4, "that_cell's_r²SCAN+rVV10_edges_A": [3.181, 3.181, 5.181], "angles_deg": [90.0, 90.0, 120.0], "gaps_eV": {"r²SCAN+rVV10": 2.32, "PBEsol": 1.91, "LDA": 1.96, "RPBE": 2.01, "TASK": 3.0, "HSE06": 3.25}, "the_polar_phase's_r²SCAN+rVV10_polarisation_across_the_film_uC_per_cm2": 133.9, "its_PBEsol_optical_permittivity": 5.9}, "the_electrodes": {"crystal": "fcc Ag", "face": "Ag(111)", "r²SCAN+rVV10_bulk_a_b_c_A": [4.084, 4.084, 4.084], "principal_strains_to_fit_the_film_percent": [-2.9, -2.9], "atomic_planes": 5, "atoms_in_its_first_plane": {"Ag": 9}}, "on_switching": {"about": "The downward state is the upward one inverted. Each polarity has its own lowest interfaces, so these include any change in their bonding or registry, which a real electrode may not follow. The effective screening length is ε₀ times the barrier's change over the displacement field's, and is negative where that bonding outweighs the imperfect screening.", "either_electrode": {"electron_barrier_with_the_polarisation_pointing_away_less_towards_it_eV": {"r²SCAN+rVV10": 0.87, "PBEsol": 0.79, "LDA": 0.8, "RPBE": 0.82, "the_methods_agree_in_sign": "yes", "PBEsol_on_a_finer_k-mesh": 0.79}, "r²SCAN+rVV10_effective_screening_length_A": 0.03}}, "polarised_upwards": {"outcome": "It stays polar, with 98% of the bulk's polarisation across its middle.", "between_the_outermost_cation_planes_A": 18.14, "barriers_at_the_bottom_and_top_eV": {"HSE06's edges on r²SCAN+rVV10's line-up": {"for_electrons": [2.24, 1.37], "for_holes": [1.04, 1.91]}, "r²SCAN+rVV10": {"for_electrons": [1.87, 1.0], "for_holes": [0.48, 1.35]}, "PBEsol": {"for_electrons": [1.54, 0.75], "for_holes": [0.4, 1.2]}, "LDA": {"for_electrons": [1.6, 0.8], "for_holes": [0.4, 1.2]}, "RPBE": {"for_electrons": [1.62, 0.8], "for_holes": [0.43, 1.25]}, "PBEsol_on_a_finer_k-mesh": {"for_electrons": [1.5, 0.71], "for_holes": [0.45, 1.24]}}, "upward_field_in_the_film_MV_per_cm": {"r²SCAN+rVV10": -4.8, "PBEsol": -4.4, "LDA": -4.4, "RPBE": -4.5}, "r²SCAN+rVV10_in_the_middle": {"upward_polarisation_of_its_structure_at_no_field_uC_per_cm2": 131.5, "upward_displacement_field_uC_per_cm2": 129.0, "strain_across_the_film_percent": -0.4}, "r²SCAN+rVV10_cation_planes_from_the_bottom": {"height_A": [0.0, 2.59, 5.17, 7.75, 10.33, 12.91, 15.5, 18.14], "cations'_offset_above_their_layer's_anions_A": [0.63, 0.62, 0.62, 0.62, 0.62, 0.62, 0.63, 0.67], "that_offset_in_the_bulk_A": [0.64, 0.64, 0.64, 0.64, 0.64, 0.64, 0.64, 0.64], "states_at_the_Fermi_level_per_eV_and_cation": [0.013, 0.003, 0.00056, 0.00018, 0.00054, 0.0026, 0.017, 0.099], "cations'_mean_Bader_charge_e": [1.6, 1.62, 1.62, 1.62, 1.62, 1.62, 1.61, 1.34]}, "r²SCAN+rVV10_interfaces": {"bottom": {"outermost_cations_to_the_electrode's_first_plane_A": 2.73, "that_plane's_buckling_A": 0.09, "outermost_non-metals'_heights_beyond_those_cations_A": {"N": [0.59, 0.59, 0.6, 0.64, 0.65, 0.65, 0.65]}, "contacts_from_the_film_to_the_electrode": [{"pair": "N–Ag", "per_nm2": 14.7, "shortest_and_mean_A": [2.22, 2.39]}, {"pair": "Ga–Ag", "per_nm2": 14.7, "shortest_and_mean_A": [2.81, 2.99]}], "Bader_charge_of_the_electrode's_nearer_half_e_per_nm2": 3.08, "outermost_non-metals'_mean_Bader_charges_e": {"N": -1.49}, "search": "Of 192 structures relaxed on PET-MAD, no other was distinct and low enough to try in DFT."}, "top": {"outermost_cations_to_the_electrode's_first_plane_A": 2.41, "that_plane's_buckling_A": 0.15, "outermost_non-metals'_heights_beyond_those_cations_A": {"N": [-0.68, -0.68, -0.68, -0.67, -0.67, -0.67, -0.67]}, "contacts_from_the_film_to_the_electrode": [{"pair": "Ga–Ag", "per_nm2": 22.8, "shortest_and_mean_A": [2.6, 2.81]}], "Bader_charge_of_the_electrode's_nearer_half_e_per_nm2": -1.69, "outermost_non-metals'_mean_Bader_charges_e": {"N": -1.57}, "search": "Of 192 structures relaxed on PET-MAD, no other was distinct and low enough to try in DFT."}}, "r²SCAN+rVV10_structure": {"formula": "N56Ga56Ag45", "cell_A": [[-1.591, 8.265, 0.0], [-7.953, 2.755, 0.0], [-3.697, -1.014, 32.96]], "only_these_atoms_are_printed": "those from 0.7 Å inside the outermost cations' planes to 3.7 Å outside", "atoms_x_y_z_A": "Ag -9.13 9.46 -2.76; Ag -8.48 6.73 -2.75; Ag -6.43 8.66 -2.75; Ag -5.83 5.89 -2.75; Ag -3.23 4.83 -2.75; Ag -5.47 3.12 -2.74; Ag -3.76 7.66 -2.69; Ag -8.05 4.01 -2.67; Ag -2.74 2.16 -2.67; N -1.54 0.92 -0.65; N -3.14 3.67 -0.65; N -4.73 6.44 -0.65; N -6.32 3.68 -0.64; N -7.91 6.44 -0.60; N -6.32 9.18 -0.59; N -1.54 6.43 -0.59; Ga -6.32 5.51 -0.01; Ga -3.14 5.52 -0.01; Ga -4.72 2.76 0.00; Ga -1.54 2.76 0.00; Ga -4.73 8.27 0.00; Ga -7.91 8.27 0.01; Ga -7.91 2.75 0.01; N -4.73 2.75 17.46; N -7.91 8.26 17.46; N -7.90 2.75 17.46; N -3.13 5.51 17.46; N -6.31 5.51 17.47; N -1.54 2.76 17.47; N -4.71 8.26 17.47; Ga -3.15 3.68 18.11; Ga -6.31 9.17 18.11; Ga -1.53 0.93 18.12; Ga -6.33 3.67 18.15; Ga -4.72 6.42 18.15; Ga -7.90 6.43 18.16; Ga -1.54 6.42 18.17; Ag -9.03 10.68 20.49; Ag -3.19 6.08 20.49; Ag -8.50 7.92 20.50; Ag -7.97 5.14 20.52; Ag -5.87 7.02 20.52; Ag -5.29 4.26 20.54; Ag -3.75 8.83 20.63; Ag -2.64 3.32 20.64; Ag -6.38 9.78 20.64"}}, "run_times": ["r²SCAN+rVV10 relaxation of the film's bulk crystal in VASP (4 atoms): 376 s on 32 vCPUs (AMD EPYC).", "r²SCAN+rVV10, PBEsol, LDA, RPBE, TASK band edges of the film's bulk crystal in VASP (4 atoms): 32 s on 32 vCPUs (AMD EPYC).", "HSE06 band edges of the film's bulk crystal in VASP (4 atoms): 191 s on 32 vCPUs (AMD EPYC).", "r²SCAN+rVV10 Berry phases and PBEsol optical permittivity of the film's bulk crystal in VASP (4 atoms): 230 s on 32 vCPUs (AMD EPYC).", "r²SCAN+rVV10 relaxation of an electrode's bulk crystal in VASP (4 atoms): 285 s on 16 vCPUs (AMD EPYC).", "search for an interface's structure with the learned potential PET-MAD, 2 runs (101 atoms): 514 to 658 s each on 32 vCPUs (AMD EPYC).", "first relaxation of a capacitor with the learned potential PET-MAD (157 atoms): 18 s on 8 vCPUs (Intel Xeon).", "r²SCAN+rVV10 relaxation of a capacitor in VASP, with steps from PET-MAD, 2 runs (157 atoms): 3,517 to 8,068 s each on 32 vCPUs (AMD EPYC).", "r²SCAN+rVV10 single point of a capacitor in VASP, with Bader charges by critic2 (157 atoms): 3,129 s on 32 vCPUs (AMD EPYC).", "PBEsol, LDA, RPBE single points of a capacitor in VASP (157 atoms): 2,328 s on 32 vCPUs (AMD EPYC).", "PBEsol single point of a capacitor in VASP (157 atoms): 1,073 s on 32 vCPUs (Intel Xeon).", "r²SCAN+rVV10 single point of a capacitor with spin in VASP (157 atoms): 4,597 s on 32 vCPUs (AMD EPYC).", "single points of a capacitor in VASP, with no result: 3,260 s on 32 vCPUs (Intel Xeon).", "r²SCAN+rVV10 band edges and Berry phase of a crystal that repeats the film's middle in VASP (4 atoms): 56 s on 32 vCPUs (AMD EPYC)."]}